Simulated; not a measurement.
{"formula": "YPt6Ga4", "space_group": "P-6m2", "property": "electric field gradients and quadrupole couplings", "method": {"name": "r²SCAN", "program": "dft", "known_error": "These runs use's own PAW data, which differ from the ground state's."}, "notes": ["The gradients are for atoms at rest. Vzz is the tensor's principal value of largest size. A coupling is the size of eQVzz/h, for the isotope's tabulated quadrupole moment Q (Stone, IAEA, INDC(NDS)-0833, 2021). A site's number counts its element's sites in the structure's order.", "Spin–orbit coupling is left out, which can move the gradients at and beside Pt. In our tests it moved some heavy elements' by next to nothing, and Bi's in Bi₂Se₃ by over half."], "caution": "Some of these results are doubtful; see the notes after them.", "structure": {"cell": {"a": 7.323, "c": 3.872}, "sites": [["Y", "1a", 0, 0, 0], ["Pt", "3j", 0.5335, 0.4665, 0], ["Pt", "3k", 0.195, 0.805, 0.5], ["Ga", "1c", "1/3", "2/3", 0], ["Ga", "3k", 0.8032, 0.1968, 0.5]], "relaxed_in": "r²SCAN", "starting_structure": "a calculated one from the Alexandria database"}, "values": {"sites": {"Y": {"Vzz_1e21_V_per_m2": -5.58, "asymmetry": 0.0}, "Pt1": {"Vzz_1e21_V_per_m2": -6.53, "asymmetry": 0.25, "Vzz_axis": "at right angles to c (towards a neighbouring Ga)"}, "Pt2": {"Vzz_1e21_V_per_m2": 11.2, "asymmetry": 0.15, "Vzz_axis": "along c"}, "Ga1": {"Vzz_1e21_V_per_m2": 1.01, "asymmetry": 0.0, "isotope": "69Ga", "quadrupole_coupling_size_MHz": 4.17, "highest_NQR_line_MHz": 2.08}, "Ga2": {"Vzz_1e21_V_per_m2": -5.95, "asymmetry": 0.89, "isotope": "69Ga", "quadrupole_coupling_size_MHz": 24.6, "highest_NQR_line_MHz": 13.8}}}, "ground_state": {"method": "r²SCAN", "program": "dft", "energy_above_hull_meV_per_atom": 8, "magnetic_order": "none"}, "notes_on_the_results": {"notes": ["By Löwdin's projections in the DFT code, Pt1's d orbitals hold 9.02 electrons, and dxy + dx²−y² − (dxz + dyz)/2 − dz² is +0.01, with z along the axis of Vzz; Pt2's d orbitals hold 9.04 electrons, and dxy + dx²−y² − (dxz + dyz)/2 − dz² is −0.06, with z along the axis of Vzz. These counts move charge from anions to cations, so they compare only between sites with like neighbours, and to about 0.03 electron. A positive imbalance makes Vzz more positive, but uneven p orbitals, which aren't counted, often outweigh it.", "The gradient at Pt1 and Pt2 is what is left of large parts that cancel.", "At Y, Ga1 and Ga2, a coarser mesh of k-points may change the gradient by up to a quarter, or by 0.04 × 10²¹ V/m² where it is small.", "We haven't compared a gradient at Pt1 and Pt2 with measurement, so the known error doesn't cover it.", "Where the asymmetry is near 1, Vzz's sign and axis say little."]}, "run_times": {"this_property": ["r²SCAN single point with electric field gradients (11 atoms, 1,377 k-points): 80 s on 4 vCPUs (Intel Xeon).", "r²SCAN single point with electric field gradients on a coarser k-mesh as a check (11 atoms, 637 k-points): 82 s on 4 vCPUs (Intel Xeon).", "r²SCAN single point (11 atoms, 637 k-points): 34 s on 4 vCPUs (AMD EPYC).", "Together these used 13 vCPU-minutes."]}}